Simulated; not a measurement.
{"formula": "NiAu3Sn6", "space_group": "P2_1/c", "property": "Mössbauer parameters", "of": {"nucleus": "197Au"}, "method": {"name": "r²SCAN", "program": "dft", "known_error": "Those of linear gold(I) were 11 to 38% too small, and those of square-planar gold(III) up to 1.9 mm/s off, most of all where the measured one is near zero."}, "notes": ["Spin–orbit coupling is left out, which can move the gradients at and beside Au and Sn. In our tests it moved some heavy elements' by next to nothing, and Bi's in Bi₂Se₃ by over half.", "The line was fitted to shifts from −1.47 to +2.45 mm/s, so one outside that range may be further off.", "The remaining notes are on the crystal's structure and ground state.", "r²SCAN puts grey tin, the reference for Sn, about 0.1 eV per atom too far below white tin, the metal (against the real difference in Mehl et al., arXiv:2010.07168). So a metal's formation energy can be about 0.1 eV too high for each Sn atom, as our fit to measured intermetallics also finds, with a wide scatter. That changes its energy above the hull only where elemental Sn is a competing phase."], "values": {"sites": {"Au1": {"isomer_shift_mm_per_s": null, "quadrupole_splitting_mm_per_s": 1.58, "Vzz_1e21_V_per_m2": 14.5, "asymmetry": 0.37, "Vzz_axis": "at 75° to its shortest bond (to Sn)"}, "Au2": {"isomer_shift_mm_per_s": null, "quadrupole_splitting_mm_per_s": 1.28, "Vzz_1e21_V_per_m2": 12.0, "asymmetry": 0.21, "Vzz_axis": "at 86° to its shortest bond (to Sn)"}}}, "structure": {"cell": {"a": 7.132, "b": 6.531, "c": 11.731, "beta": 124.85}, "sites": [["Ni", "2a", 0, 0, 0], ["Au", "2d", 0.5, 0, 0.5], ["Au", "4e", 0.1948, 0.1756, 0.7137], ["Sn", "4e", 0.0875, 0.1684, 0.42], ["Sn", "4e", 0.243, 0.6316, 0.4081], ["Sn", "4e", 0.3919, 0.5559, 0.7328]], "relaxed_in": "r²SCAN", "starting_structure": "a calculated one from the Alexandria database"}, "ground_state": {"method": "r²SCAN", "program": "dft", "energy_above_hull_meV_per_atom": 62, "magnetic_order": "none"}, "notes_on_the_results": {"notes": ["The parameters are for atoms at rest. Velocities are for the γ ray of 77.3 keV. The splitting has the sign of eQVzz, for the ground level's tabulated quadrupole moment Q of +547 mb (Stone, IAEA, INDC(NDS)-0833, 2021). A site's number counts its element's sites in the structure's order.", "At Au1 the isomer shift comes out as +3.66 mm/s.", "At Au2 the isomer shift comes out as +2.99 mm/s.", "By Löwdin's projections in the DFT code, Au1's d orbitals hold 9.59 electrons, and dxy + dx²−y² − (dxz + dyz)/2 − dz² is −0.05, with z along the axis of Vzz; Au2's d orbitals hold 9.61 electrons, and dxy + dx²−y² − (dxz + dyz)/2 − dz² is −0.05, with z along the axis of Vzz. These counts move charge from anions to cations, so they compare only between sites with like neighbours, and to about 0.03 electron. A positive imbalance makes Vzz more positive, but uneven p orbitals, which aren't counted, often outweigh it.", "The isomer shift is against a source in Pt, from the density at the nucleus by a straight line that is fitted to the measured shifts of 12 sites. It misses those by nearly a fifth of their range, so the shift isn't given as a value."]}, "run_times": {"this_property": ["r²SCAN single point with electric field gradients (20 atoms, 420 k-points): 64 s on 16 vCPUs (Intel Xeon).", "r²SCAN single point with electric field gradients on a coarser k-mesh as a check (20 atoms, 200 k-points): 4.6 min on 4 vCPUs (Intel Xeon).", "r²SCAN single point (20 atoms, 200 k-points): 70 s on 16 vCPUs (Intel Xeon).", "Together these used 54 vCPU-minutes."]}}